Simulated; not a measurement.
{"formula": "Nb3V8Sb", "space_group": "P3m1", "property": "electric field gradients and quadrupole couplings", "method": {"name": "r²SCAN", "program": "dft", "known_error": "In our tests on 74 crystals, 83 quadrupole couplings of various elements lay typically 10% from the measured ones, and within 25% four times in five, though small ones can be far off."}, "notes": ["The gradients are for atoms at rest. Vzz is the tensor's principal value of largest size. A coupling is the size of eQVzz/h, for the isotope's tabulated quadrupole moment Q (Stone, IAEA, INDC(NDS)-0833, 2021). A site's number counts its element's sites in the structure's order.", "Spin–orbit coupling is left out, which can move the gradients at and beside Sb. In our tests it moved some heavy elements' by next to nothing, and Bi's in Bi₂Se₃ by over half."], "structure": {"cell": {"a": 5.04, "c": 8.249}, "sites": [["Nb", "1a", 0, 0, 0], ["Nb", "1a", 0, 0, 0.3712], ["Nb", "1b", "1/3", "2/3", 0.4926], ["V", "1c", "2/3", "1/3", 0.436], ["V", "1c", "2/3", "1/3", 0.9381], ["V", "3d", 0.4986, 0.5014, 0.1862], ["V", "3d", 0.8357, 0.1643, 0.6806], ["Sb", "1b", "1/3", "2/3", 0.8691]], "relaxed_in": "r²SCAN", "starting_structure": "a calculated one from the Alexandria database"}, "values": {"sites": {"Nb1": {"Vzz_1e21_V_per_m2": -4.47, "asymmetry": 0.0, "isotope": "93Nb", "quadrupole_coupling_size_MHz": 34.6, "highest_NQR_line_MHz": 5.76}, "Nb2": {"Vzz_1e21_V_per_m2": -0.62, "asymmetry": 0.0, "isotope": "93Nb", "quadrupole_coupling_size_MHz": 4.76, "highest_NQR_line_MHz": 0.794}, "Nb3": {"Vzz_1e21_V_per_m2": 5.61, "asymmetry": 0.0, "isotope": "93Nb", "quadrupole_coupling_size_MHz": 43.4, "highest_NQR_line_MHz": 7.24}, "V1": {"Vzz_1e21_V_per_m2": 1.15, "asymmetry": 0.0, "isotope": "51V", "quadrupole_coupling_size_MHz": 1.45, "highest_NQR_line_MHz": 0.311}, "V2": {"Vzz_1e21_V_per_m2": -4.71, "asymmetry": 0.0, "isotope": "51V", "quadrupole_coupling_size_MHz": 5.93, "highest_NQR_line_MHz": 1.27}, "V3": {"Vzz_1e21_V_per_m2": 3.22, "asymmetry": 0.19, "isotope": "51V", "quadrupole_coupling_size_MHz": 4.05, "highest_NQR_line_MHz": 0.865}, "V4": {"Vzz_1e21_V_per_m2": 3.08, "asymmetry": 0.79, "isotope": "51V", "quadrupole_coupling_size_MHz": 3.88, "highest_NQR_line_MHz": 0.775}, "Sb": {"Vzz_1e21_V_per_m2": -0.09, "asymmetry": 0.0, "Vzz_axis": "along c (towards a neighbouring Nb)", "isotope": "121Sb", "quadrupole_coupling_size_MHz": 1.19, "highest_NQR_line_MHz": 0.358}}}, "ground_state": {"method": "r²SCAN", "program": "dft", "energy_above_hull_meV_per_atom": 90, "magnetic_order": "none"}, "notes_on_the_results": {"notes": ["By Löwdin's projections, Sb's p orbital along the axis of Vzz holds 1.21 electrons, and the two across it 1.22 each on average. These counts move charge from anions to cations, so they compare only between sites with like neighbours, and to about 0.03 electron. In our tests an imbalance of under 0.2 electron followed the gradient poorly.", "At Nb1, Nb2, Nb3, V1, V2, V3 and V4, a coarser mesh of k-points may change the gradient by up to a quarter, or by 0.04 × 10²¹ V/m² where it is small."]}, "run_times": {"this_property": ["r²SCAN single point with electric field gradients (12 atoms, 1,352 k-points): 21 s on 16 vCPUs (AMD EPYC).", "r²SCAN single point with electric field gradients (12 atoms, 576 k-points): 58 s on 4 vCPUs (Intel Xeon).", "r²SCAN single point (12 atoms, 576 k-points): 51 s on 4 vCPUs (AMD EPYC).", "Together these used 13 vCPU-minutes."]}}